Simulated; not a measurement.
{"formula": "MgNbIrZn", "space_group": "F-43m", "property": "effective masses", "method": {"name": "r²SCAN without spin–orbit coupling or phonons, as the bare bands' conductivity masses, averaged over each edge's carriers at 300 K", "program": "The DFT code and BoltzTraP2 26.3.1", "known_error": "In our tests against HSE06 with spin–orbit coupling, r²SCAN's mean masses were 8% off for the electrons of 12 semiconductors and 13% off for the holes of nine, which were mostly too light."}, "notes": ["The distance to the next band is the least at one k-point, among the states within 0.1 eV of the edge.", "Spin–orbit coupling on its heavy atoms can change the masses markedly.", "Spin–orbit coupling splits a degenerate valence top, and in our tests on nine cubic crystals made the holes' density-of-states mass 1.8 times lighter.", "The remaining notes are on the crystal's structure and ground state.", "In an intermetallic compound, boride, carbide or silicide of a transition metal, the gap in r²SCAN can be too wide as well as too narrow."], "structure": {"cell": {"a": 6.256}, "sites": [["Mg", "4a", 0, 0, 0], ["Nb", "4c", 0.25, 0.25, 0.25], ["Ir", "4b", 0.5, 0.5, 0.5], ["Zn", "4d", 0.75, 0.75, 0.75]], "relaxed_in": "r²SCAN", "starting_structure": "a calculated one from the Open Quantum Materials Database"}, "values": {"electron_mass_mₑ": 0.39, "electron_density_of_states_mass_mₑ": 0.83, "effective_density_of_conduction_states_at_300_K_per_cm3": 1.9e+19, "conduction_bottom_at": "X", "distance_to_the_next_conduction_band_eV": 0.18, "hole_mass_mₑ": 0.64, "hole_density_of_states_mass_mₑ": 2.9, "effective_density_of_valence_states_at_300_K_per_cm3": 1.2e+20, "valence_top_at": "L", "distance_to_the_next_valence_band_eV": 0.0}, "ground_state": {"method": "r²SCAN", "program": "dft", "energy_above_hull_meV_per_atom": 67, "magnetic_order": "none"}, "notes_on_the_results": {"notes": ["Two bands meet at the valence top, to within 5 meV."]}, "run_times": {"this_property": ["r²SCAN single point with band energies, 6 runs (4 atoms, 5×5×5 k-mesh): from 7 s (bands at 45 k-points) to 16 s (bands at 320 k-points) on 4 vCPUs (Intel Xeon), summing to 68 s.", "BoltzTraP2, band interpolation and Boltzmann transport (4 atoms, 4 bands, 648 irreducible k-points): 58 s on 4 vCPUs (AMD EPYC).", "Together these used 8.4 vCPU-minutes."]}}